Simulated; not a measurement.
{"molecule": "Hf(NMe2)(OEt)", "what": "How (dimethylamido)(ethoxo)hafnium ionises, takes up an electron and breaks into ions, in the gas", "formula": "C4H11HfNO", "ligands": {"NMe2": "dimethylamido", "OEt": "ethoxo"}, "about": "Each species is calculated as one molecule in vacuum, in its lowest form found. Molecules are chosen to fill series, and some have never been made.", "series": ["The ions of Hf(OEt)X, in the gas", "The ions of Hf(NMe2)X, in the gas", "The ions of Hf(NMe2)ₙ(OEt), in the gas", "The ions of Hf(NMe2)₂₋ₙ(OEt)ₙ, in the gas", "Ions by the loss of X from Hf(OEt)X, in the gas", "Ions by the loss of NMe2 from Hf(NMe2)X, in the gas", "Ions by the loss of NMe2 from Hf(NMe2)ₙ(OEt), in the gas", "Ions by the loss of OEt from Hf(OEt)X, in the gas", "Ions by the loss of X from Hf(NMe2)X, in the gas", "Ions by the loss of OEt from Hf(NMe2)ₙ(OEt), in the gas"], "method": {"program": "PySCF 2.15.1, with density fitting. Our own code converges most of its orbitals, by direct minimisation, moves the atoms, and does some of its sums in a faster order.", "structures": "Relaxed in ωB97X-D3(BJ) and def2-TZVP (def2-SVP on C and H past 12 atoms), with core potentials beyond Kr, and with diffuse s and p functions for an anion. Differences of its forces gave the harmonic vibrations. Hirshfeld's charges and spins rest on spherical, spin-restricted Hartree–Fock atoms in their ground configurations, with fractional fillings.", "search": "A neutral's shapes, conformers and spins were searched with the learned potential OrbMol-v2, and then with DFT. Each ion was relaxed in its likely spins, first in def2-SVP, from the neutral's structure, from forms that the potential proposed and, with up to 8 atoms, from stretched and bent ones. NMe2⁺ also started with a hydrogen moved on to the radical's N, O or S. An ion is given in the lowest form that any start reached, even if its bonds changed. Other isomers weren't searched for, and may lie lower.", "energies": "Differences of single points on those structures, with all electrons and scalar relativity (X2C), in x2c-TZVPPall with diffuse s, p and d functions (on H, x2c-TZVPall with a diffuse s). Each electronic state is the lowest found in ωB97X-D3(BJ), and the other methods start from it. Open shells are unrestricted, and so is a singlet where that was found to lower it. The main method is ωB97M-V, whose VV10 term is added after convergence, and B2GP-PLYP is a double hybrid. Each species has the spin that is lowest in ωB97M-V, unless all three other functionals put another lower. PBE0, and r²SCAN more so, tend to spread a hole or an extra electron too widely, which makes such ions too stable. An anion counts only if it holds its electron, in ωB97M-V and at its own structure, since the energy of one that doesn't depends on the basis.", "CCSD(T)": "On BHandHLYP's determinant of the same state, in x2c-QZVPPall with diffuse s to f functions (on H, x2c-TZVPPall with diffuse s and p). The empty orbitals are cut to the natural ones with fillings over about 10⁻⁴, and MP2 adds the rest. The valence is correlated, with the outer core of groups 1 to 12 and the filled d shell of groups 13 and 14. It isn't extrapolated to a complete basis.", "shared_terms": "Every method's value includes the same spin–orbit shift, from two-component X2C with Boettger's screening, in a split-valence basis, with 30% exact and 70% non-collinear Slater exchange, whose spin part is scaled where a transition metal's spin would otherwise change. In tests that scaling itself lowered a state by up to 0.14 eV (2% of an ionisation energy), and which states had it isn't recorded. The shift can also miss much of a degenerate level's lowering, which matters most in small radicals of heavy metals. Adiabatic values and thresholds are for 0 K, with the same unscaled zero-point energies. Vertical ones have none. An affinity is positive where the anion lies below the neutral.", "neutrals_whose_search_was_refined_in_PBE0-D3(BJ)_in_dft": ["NMe2", "Hf(NMe2)", "OEt"]}, "checks_against_measurements": ["On 24 measured vertical ionisation energies of transition metals' compounds (d⁰ and d¹⁰ halides and oxides, metallocenes and two carbonyls), ωB97M-V is off by a mean of 0.22 eV (2.3%), which passes the limit of 5% that was set beforehand, as do its trends. It had no case like this one, so this counts as unchecked.", "On 23 measured adiabatic ionisation energies of transition metals' compounds (small oxides, carbonyls, Cp compounds and three monofluorides), ωB97M-V is off by a mean of 0.22 eV (2.9%), which passes the limit of 5% that was set beforehand, as do its trends. It had no case like this one, so this counts as unchecked.", "On 36 measured adiabatic electron affinities of transition metals' compounds (mostly oxides and carbonyls, with only two halides), ωB97M-V is off by a mean of 0.20 eV (9.8%), which passes the limit of 12% that was set beforehand, as do its trends. It had no case like this one, so this counts as unchecked.", "On 14 measured vertical detachment energies (two thirds of them of metal halides' closed-shell anions), ωB97M-V is off by a mean of 0.13 eV (2.7%), but that is too few to judge. It gave no value for 1 more. Its mean signed error is -2.0%, and its largest is 0.22 eV. Its differences between related molecules are 17% off, and 5 of the 5 that are clearly not zero have the right sign. The other methods' mean errors are PBE0-D3(BJ) 11.1% on 14, r²SCAN-D4 15.0% on 14, B2GP-PLYP-D3(BJ) 5.4% on 14, CCSD(T) 1.2% on 14.", "On 16 measured thresholds of dissociative ionisation (of halomethanes, three hydrides and three carbonyls), ωB97M-V is off by a mean of 0.25 eV (2.1%), which passes the limit of 3% that was set beforehand, as do its trends. It had no case like this one, so this counts as unchecked.", "Vertical affinities and the other thresholds have no check of their own."], "check_of_the_search": "120 of these molecules, of up to 25 atoms, were drawn at random and calculated again from other starts, with twice the search. Of 63 main-group ones, 59 kept their ionisation energies and adiabatic affinity within 0.05 eV (about 0.5% of an ionisation energy), and in 1 a value changed by over 0.2 eV or only one search found the ion. Of 57 with a transition metal, 54 kept their ionisation energies and adiabatic affinity within 0.05 eV (about 0.5% of an ionisation energy), and in none a value changed by over 0.2 eV or only one search found the ion.", "check_in_a_second_code": "Psi4 1.11 repeated ωB97M-V's single points for 56 small molecules drawn at random, from its own first guess and with no search for the electronic state. Of 99 adiabatic ionisation energies and affinities, 88 agree within 0.02 eV (about 0.2% of an ionisation energy, or 1% of an affinity), and 9 differ by over 0.1 eV. In 8 of those Psi4's total energies are the higher, as they would be if it stopped in a higher state. The median difference is 0.3 meV. ", "doubts": ["Some of these results are doubtful; see the notes after them."], "ionisation": {"vertical_ionisation_energy": {"eV": {"ωB97M-V": 6.29, "PBE0-D3(BJ)": 6.02, "r²SCAN-D4": 5.85, "B2GP-PLYP-D3(BJ)": 6.11, "CCSD(T)": 6.32}, "agreement": "They agree on its sign, and span 0.47 eV (7% of ωB97M-V's).", "of_which_eV": {"spin–orbit": 0.0}}, "adiabatic_ionisation_energy": {"eV": {"ωB97M-V": 5.97, "PBE0-D3(BJ)": 5.69, "r²SCAN-D4": 5.46, "B2GP-PLYP-D3(BJ)": 5.8, "CCSD(T)": 6.02}, "agreement": "They agree on its sign, and span 0.56 eV (9% of ωB97M-V's).", "of_which_eV": {"zero-point": 0.04, "spin–orbit": -0.02}}, "the_ion's_relaxation_from_the_neutral's_structure_in_ωB97M-V_eV": -0.33, "the_orbital_that_is_emptied_in_ωB97M-V": {"percent_on": {"Hf 6s": 64, "Hf 5d": 28, "beyond the free atoms' filled and partly filled shells": 5}, "rms_radius_Å": 1.9, "without_that_electron_it_is_a": "doublet"}}, "attachment": {"adiabatic_electron_affinity": {"eV": {"ωB97M-V": 0.01, "PBE0-D3(BJ)": 0.17, "r²SCAN-D4": 0.37, "B2GP-PLYP-D3(BJ)": 0.01, "CCSD(T)": 0.03}, "agreement": "They leave its sign open, as one is within 0.05 eV of zero, and span 0.36 eV.", "of_which_eV": {"zero-point": 0.07, "spin–orbit": 0.07}}, "anion's_vertical_detachment_energy": {"eV": {"ωB97M-V": 0.15, "PBE0-D3(BJ)": 0.35, "r²SCAN-D4": 0.57, "B2GP-PLYP-D3(BJ)": 0.16, "CCSD(T)": 0.16}, "agreement": "They agree on its sign, and span 0.42 eV (280% of ωB97M-V's).", "of_which_eV": {"spin–orbit": 0.1}}, "the_extra_electron's_orbital_in_the_relaxed_anion_in_ωB97M-V": {"percent_on": {"Hf 5d": 92, "beyond the free atoms' filled and partly filled shells": 7}, "rms_radius_Å": 1.8, "without_that_electron_it_is_a": "singlet"}, "notes": ["At the neutral's structure, Hf(NMe2)(OEt)⁻ isn't bound in these calculations, so no vertical affinity is given."]}, "breaking": {"a_threshold_is": "The least energy that an electron has to bring, for two parts at rest in their lowest forms. An ion can appear later than that, since no barrier or rate of breaking is calculated, and attachment happens only at the molecule's resonances, which aren't calculated either. A negative threshold means that the step gives out energy. To break a bond into neutrals or an ion pair, an electron usually has to excite the molecule first, which can take several eV more than the energy given. Only the breaks that are listed were calculated, and another, such as one within a ligand or the loss of H2 or HX, may need less.", "breaks": [{"parts": [{"species": "Hf(OEt)", "name": "ethoxohafnium", "spins": {"Hf(OEt)": "doublet", "Hf(OEt)⁺": "singlet"}, "in_ωB97M-V_eV": {"adiabatic ionisation energy": 6.02}, "notes": ["The lowest form found of Hf(OEt)⁻ doesn't hold its electron in ωB97M-V."]}, {"species": "NMe2", "name": "dimethylaminyl radical", "spins": {"NMe2": "doublet", "NMe2⁺": "singlet", "NMe2⁻": "singlet"}, "in_ωB97M-V_eV": {"adiabatic ionisation energy, to NMe2⁺ (rearranged)": 5.76, "adiabatic electron affinity": 0.47}, "notes": ["NMe2⁺ has 1 stretched or broken C–H bond (1.97 Å) and 1 new N–H contact at a bonding distance (1.02 Å).", "In the search's def2-SVP, the lowest form with the neutral's bonds is a triplet 3.2 eV higher, which may not be a minimum."]}], "thresholds": [{"bond dissociation energy at 0 K": "Hf(NMe2)(OEt) → Hf(OEt) + NMe2", "eV": {"ωB97M-V": 3.82, "PBE0-D3(BJ)": 3.77, "r²SCAN-D4": 3.59, "B2GP-PLYP-D3(BJ)": 4.0, "CCSD(T)": 3.97}, "agreement": "They agree on its sign, and span 0.41 eV (11% of ωB97M-V's).", "of_which_eV": {"zero-point": -0.12, "spin–orbit": -0.12}}, {"dissociative ionisation": "e⁻ + Hf(NMe2)(OEt) → Hf(OEt)⁺ + NMe2 + 2 e⁻", "eV": {"ωB97M-V": 9.83, "PBE0-D3(BJ)": 9.8, "r²SCAN-D4": 9.6, "B2GP-PLYP-D3(BJ)": 9.92, "CCSD(T)": 10.03}, "agreement": "They agree on its sign, and span 0.43 eV (4% of ωB97M-V's).", "of_which_eV": {"zero-point": -0.1, "spin–orbit": -0.03}, "dissociation_energy_of_Hf(NMe2)(OEt)⁺_into_these_in_ωB97M-V_eV": 3.86}, {"dissociative ionisation": "e⁻ + Hf(NMe2)(OEt) → Hf(OEt) + NMe2⁺ (rearranged) + 2 e⁻", "eV": {"ωB97M-V": 9.58, "PBE0-D3(BJ)": 9.66, "r²SCAN-D4": 9.59, "B2GP-PLYP-D3(BJ)": 9.73, "CCSD(T)": 9.71}, "agreement": "They agree on its sign, and span 0.15 eV (2% of ωB97M-V's).", "of_which_eV": {"zero-point": 0.03, "spin–orbit": -0.12}, "dissociation_energy_of_Hf(NMe2)(OEt)⁺_into_these_in_ωB97M-V_eV": 3.6}, {"dissociative attachment": "e⁻ + Hf(NMe2)(OEt) → Hf(OEt) + NMe2⁻", "eV": {"ωB97M-V": 3.35, "PBE0-D3(BJ)": 3.37, "r²SCAN-D4": 3.19, "B2GP-PLYP-D3(BJ)": 3.53, "CCSD(T)": 3.46}, "agreement": "They agree on its sign, and span 0.34 eV (10% of ωB97M-V's).", "of_which_eV": {"zero-point": -0.19, "spin–orbit": -0.12}, "dissociation_energy_of_Hf(NMe2)(OEt)⁻_into_these_in_ωB97M-V_eV": 3.37}, {"ion pair": "e⁻ + Hf(NMe2)(OEt) → Hf(OEt)⁺ + NMe2⁻ + e⁻", "eV": {"ωB97M-V": 9.37, "PBE0-D3(BJ)": 9.41, "r²SCAN-D4": 9.2, "B2GP-PLYP-D3(BJ)": 9.46, "CCSD(T)": 9.52}, "agreement": "They agree on its sign, and span 0.32 eV (3% of ωB97M-V's).", "of_which_eV": {"zero-point": -0.18, "spin–orbit": -0.03}}]}, {"parts": [{"species": "Hf(NMe2)", "name": "(dimethylamido)hafnium", "spins": {"Hf(NMe2)": "doublet", "Hf(NMe2)⁺": "singlet"}, "in_ωB97M-V_eV": {"adiabatic ionisation energy": 5.9}, "notes": ["The lowest form found of Hf(NMe2)⁻ doesn't hold its electron in ωB97M-V."]}, {"species": "OEt", "name": "ethoxyl radical", "spins": {"OEt": "doublet", "OEt⁺": "singlet", "OEt⁻": "singlet"}, "in_ωB97M-V_eV": {"adiabatic ionisation energy, to OEt⁺ (rearranged)": 6.28, "adiabatic electron affinity": 1.55}, "notes": ["OEt⁺ has 1 stretched or broken C–H bond (1.89 Å) and 1 new O–H contact at a bonding distance (0.98 Å).", "In the search's def2-SVP, the lowest form with the neutral's bonds is a triplet 3.9 eV higher, which may not be a minimum."]}], "thresholds": [{"bond dissociation energy at 0 K": "Hf(NMe2)(OEt) → Hf(NMe2) + OEt", "eV": {"ωB97M-V": 5.08, "PBE0-D3(BJ)": 4.95, "r²SCAN-D4": 4.85, "B2GP-PLYP-D3(BJ)": 5.27, "CCSD(T)": 5.29}, "agreement": "They agree on its sign, and span 0.44 eV (9% of ωB97M-V's).", "of_which_eV": {"zero-point": -0.17, "spin–orbit": -0.14}}, {"dissociative ionisation": "e⁻ + Hf(NMe2)(OEt) → Hf(NMe2)⁺ + OEt + 2 e⁻", "eV": {"ωB97M-V": 10.97, "PBE0-D3(BJ)": 10.85, "r²SCAN-D4": 10.73, "B2GP-PLYP-D3(BJ)": 11.07, "CCSD(T)": 11.22}, "agreement": "They agree on its sign, and span 0.49 eV (4% of ωB97M-V's).", "of_which_eV": {"zero-point": -0.15, "spin–orbit": -0.04}, "dissociation_energy_of_Hf(NMe2)(OEt)⁺_into_these_in_ωB97M-V_eV": 5.0}, {"dissociative ionisation": "e⁻ + Hf(NMe2)(OEt) → Hf(NMe2) + OEt⁺ (rearranged) + 2 e⁻", "eV": {"ωB97M-V": 11.36, "PBE0-D3(BJ)": 11.36, "r²SCAN-D4": 11.29, "B2GP-PLYP-D3(BJ)": 11.56, "CCSD(T)": 11.6}, "agreement": "They agree on its sign, and span 0.31 eV (3% of ωB97M-V's).", "of_which_eV": {"zero-point": -0.05, "spin–orbit": -0.14}, "dissociation_energy_of_Hf(NMe2)(OEt)⁺_into_these_in_ωB97M-V_eV": 5.38}, {"dissociative attachment": "e⁻ + Hf(NMe2)(OEt) → Hf(NMe2) + OEt⁻", "eV": {"ωB97M-V": 3.53, "PBE0-D3(BJ)": 3.49, "r²SCAN-D4": 3.36, "B2GP-PLYP-D3(BJ)": 3.66, "CCSD(T)": 3.63}, "agreement": "They agree on its sign, and span 0.30 eV (8% of ωB97M-V's).", "of_which_eV": {"zero-point": -0.16, "spin–orbit": -0.14}, "dissociation_energy_of_Hf(NMe2)(OEt)⁻_into_these_in_ωB97M-V_eV": 3.54}, {"ion pair": "e⁻ + Hf(NMe2)(OEt) → Hf(NMe2)⁺ + OEt⁻ + e⁻", "eV": {"ωB97M-V": 9.43, "PBE0-D3(BJ)": 9.39, "r²SCAN-D4": 9.24, "B2GP-PLYP-D3(BJ)": 9.47, "CCSD(T)": 9.56}, "agreement": "They agree on its sign, and span 0.32 eV (3% of ωB97M-V's).", "of_which_eV": {"zero-point": -0.15, "spin–orbit": -0.04}}]}], "notes": ["In ωB97M-V the lowest dissociative ionisation here is e⁻ + Hf(NMe2)(OEt) → Hf(OEt) + NMe2⁺ (rearranged) + 2 e⁻, at 9.58 eV. It's the lowest in the other methods too.", "Of the thresholds given, the lowest whose ion keeps its own bonds is e⁻ + Hf(NMe2)(OEt) → Hf(OEt)⁺ + NMe2 + 2 e⁻, at 9.83 eV.", "In ωB97M-V the lowest dissociative attachment here is e⁻ + Hf(NMe2)(OEt) → Hf(OEt) + NMe2⁻, at 3.35 eV. It's the lowest in the other methods too."]}, "structures": [{"species": "Hf(NMe2)(OEt)", "spin": "singlet", "spins_relaxed": ["singlet", "triplet"], "starts_relaxed": {"by the learned potential": 66, "by DFT": 6}, "in_ωB97X-D3(BJ)": {"parts": [{"part": "Hf", "count": 1, "Hirshfeld_charge_e": 0.33}, {"part": "NMe2", "count": 1, "distances_Å": {"Hf–N": 2.012}, "Hirshfeld_charge_e": -0.15}, {"part": "OEt", "count": 1, "distances_Å": {"Hf–O": 1.899}, "Hirshfeld_charge_e": -0.18}], "angles_degrees": {"N–Hf–O": [130]}, "zero_point_energy_eV": 4.145, "atoms_Å": "Hf 0.000 0.000 0.000; C 2.716 -1.662 -0.071; N 1.306 -1.491 -0.346; C 0.707 -2.643 -1.009; H 2.900 -2.531 0.590; H 3.296 -1.819 -1.001; H 3.117 -0.766 0.429; H -0.373 -2.471 -1.196; H 0.782 -3.558 -0.393; H 1.174 -2.842 -1.991; C 2.404 2.358 1.736; C 0.946 2.719 1.497; O 0.254 1.685 0.838; H 2.928 3.177 2.255; H 2.918 2.170 0.780; H 2.482 1.451 2.357; H 0.871 3.635 0.886; H 0.438 2.924 2.456"}}, {"species": "Hf(NMe2)(OEt)⁺", "spin": "doublet", "⟨S²⟩_in_ωB97M-V": 0.75, "starts_relaxed": {"by the learned potential": 28, "by DFT": 3}, "in_ωB97X-D3(BJ)": {"parts": [{"part": "Hf", "count": 1, "Hirshfeld_charge_e": 0.94, "Hirshfeld_spin": 0.96}, {"part": "NMe2", "count": 1, "distances_Å": {"Hf–N": 1.957}, "Hirshfeld_charge_e": 0.08, "Hirshfeld_spin": 0.02}, {"part": "OEt", "count": 1, "distances_Å": {"Hf–O": 1.841}, "Hirshfeld_charge_e": -0.02, "Hirshfeld_spin": 0.01}], "angles_degrees": {"N–Hf–O": [109]}, "zero_point_energy_eV": 4.183, "atoms_Å": "Hf 0.000 0.000 0.000; C 2.851 -1.359 0.132; N 1.432 -1.315 -0.220; C 0.968 -2.540 -0.897; H 3.052 -2.203 0.812; H 3.467 -1.484 -0.773; H 3.144 -0.427 0.631; H -0.114 -2.476 -1.152; H 1.091 -3.422 -0.248; H 1.510 -2.701 -1.842; C 2.767 2.294 1.797; C 1.305 2.587 1.534; O 0.672 1.485 0.857; H 3.223 3.152 2.314; H 3.315 2.136 0.855; H 2.884 1.409 2.440; H 1.173 3.471 0.893; H 0.746 2.749 2.468"}}, {"species": "Hf(NMe2)(OEt)⁻", "spin": "doublet", "⟨S²⟩_in_ωB97M-V": 0.76, "spins_relaxed": ["doublet", "quartet"], "starts_relaxed": {"by the learned potential": 56, "by DFT": 6}, "in_ωB97X-D3(BJ)": {"parts": [{"part": "Hf", "count": 1, "Hirshfeld_charge_e": -0.2, "Hirshfeld_spin": 0.97}, {"part": "NMe2", "count": 1, "distances_Å": {"Hf–N": 2.087}, "Hirshfeld_charge_e": -0.42, "Hirshfeld_spin": 0.03}, {"part": "OEt", "count": 1, "distances_Å": {"Hf–O": 1.969}, "Hirshfeld_charge_e": -0.38, "Hirshfeld_spin": 0.01}], "angles_degrees": {"N–Hf–O": [139]}, "zero_point_energy_eV": 4.076, "atoms_Å": "Hf 0.000 0.000 0.000; C 2.593 -1.881 -0.160; N 1.203 -1.650 -0.428; C 0.573 -2.760 -1.102; H 2.762 -2.769 0.491; H 3.186 -2.048 -1.088; H 3.031 -1.008 0.357; H -0.496 -2.537 -1.288; H 0.609 -3.699 -0.506; H 1.036 -2.978 -2.091; C 2.256 2.515 1.766; C 0.781 2.813 1.494; O 0.141 1.773 0.845; H 2.747 3.359 2.284; H 2.786 2.326 0.818; H 2.353 1.612 2.391; H 0.706 3.742 0.890; H 0.274 3.029 2.458"}}], "notes_on_the_results": {"doubts": ["In the reference determinant of CCSD(T), Hf(OEt)⁺ is a mixture of spins (⟨S²⟩ is 0.42, against 0.00 for a pure singlet), which makes CCSD(T) less sure.", "In the reference determinant of CCSD(T), Hf(NMe2)⁺ is a mixture of spins (⟨S²⟩ is 0.42, against 0.00 for a pure singlet), which makes CCSD(T) less sure.", "OEt keeps 1 imaginary mode, of up to 64i cm⁻¹, which pushing the atoms that way didn't remove.", "Hf(NMe2)(OEt)⁻ holds its electron so weakly that more diffuse functions might bind it markedly more."]}, "run_times": ["search over shapes, conformers and spins, with the learned potential OrbMol-v2, 2 runs (9 to 18 atoms): 27 to 72 s each on 4 vCPUs (AMD EPYC).", "ωB97X-D3(BJ) relaxations of a neutral species, with its vibrations, and its single points in four functionals and with spin–orbit coupling, and its ions at that structure, its Hartree–Fock orbitals and its dipole in small fields, in PySCF (18 atoms): 1,558 s on 8 vCPUs (AMD EPYC).", "CCSD(T) in a quadruple-zeta basis, in PySCF, 5 runs (18 atoms): 1,110 to 9,989 s each on 32 vCPUs (AMD EPYC, Intel Xeon).", "search over the ions' shapes, conformers and spins, with the learned potential OrbMol-v2, 5 runs (8 to 18 atoms): 39 to 118 s each on 4 vCPUs (AMD EPYC, Intel Xeon).", "ωB97X-D3(BJ) relaxations of a cation, with its vibrations, and its single points in four functionals and with spin–orbit coupling, in PySCF (18 atoms): 1,244 s on 8 vCPUs (AMD EPYC).", "ωB97X-D3(BJ) relaxations of an anion, with its vibrations, and its single points in four functionals and with spin–orbit coupling, in PySCF (18 atoms): 2,037 s on 8 vCPUs (AMD EPYC).", "ωB97X-D3(BJ) relaxations of a neutral species, with its vibrations, and its single points in four functionals and with spin–orbit coupling, and its ions at that structure, its Hartree–Fock orbitals and its dipole in small fields, in PySCF, 4 runs (8 to 10 atoms): 333 to 1,559 s each on 4 vCPUs (AMD EPYC).", "CCSD(T) in a quadruple-zeta basis, in PySCF, 6 runs (9 to 10 atoms): 745 to 1,065 s each on 8 vCPUs (AMD EPYC, Intel Xeon).", "ωB97X-D3(BJ) relaxations of a cation, with its vibrations, and its single points in four functionals and with spin–orbit coupling, in PySCF, 4 runs (8 to 10 atoms): 185 to 953 s each on 4 vCPUs (AMD EPYC, Intel Xeon).", "ωB97X-D3(BJ) relaxations of an anion, in PySCF, 2 runs (9 to 10 atoms): 1,423 to 1,849 s each on 4 vCPUs (AMD EPYC).", "CCSD(T) in a quadruple-zeta basis, in PySCF, 6 runs (8 to 9 atoms): 28 to 250 s each on 4 vCPUs (AMD EPYC, Intel Xeon).", "ωB97X-D3(BJ) relaxations of an anion, with its vibrations, and its single points in four functionals and with spin–orbit coupling, in PySCF, 2 runs (8 to 9 atoms): 236 to 289 s each on 4 vCPUs (AMD EPYC)."]}